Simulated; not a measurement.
{"formula": "ZnInGaO4", "space_group": "R3m", "property": "elastic stiffness", "method": {"name": "r²SCAN, from the stresses under strains of about 1% with the atoms relaxed, at 0 K", "program": "dft", "known_error": "In our tests of r²SCAN on semiconductors and insulators without moments, the bulk modulus was typically 6% from the measured one (167 crystals), and the shear modulus 4%, mostly too high (57)."}, "notes": ["The constants are the independent ones, in Voigt's notation, with x along a and y in the plane of a and b.", "The first three moduli are a polycrystal's, as Hill's means of Reuss's and Voigt's bounds, and they give the sound speeds and the Debye temperature. The hydrostatic bulk modulus is a single crystal's, in the limit of zero pressure. The minimum conductivity is Cahill's estimate of what vibrations alone would carry in the same solid fully disordered, at high temperature, and isn't the crystal's.", "An elastically stable crystal can still have unstable vibrations.", "The remaining notes are on the crystal's structure and ground state.", "The gap of an oxide of Zn, Cd, In or tetravalent Sn in r²SCAN is often half the real one."], "values": {"bulk_modulus_GPa": 181, "shear_modulus_GPa": 63.5, "young_modulus_GPa": 170, "poisson_ratio": 0.34, "elastically_stable": true, "elastic_constants_GPa": {"C11": 267, "C12": 148, "C13": 131, "C33": 273, "C44": 64.6, "C14": -8.7}, "density_g_per_cm3": 6.39, "hydrostatic_bulk_modulus_GPa": 181, "bulk_modulus_bounds_GPa": [181, 181], "shear_modulus_bounds_GPa": [62.8, 64.2], "universal_anisotropy_index": 0.12, "bulk_over_shear_modulus": 2.84, "young_moduli_along_x_y_z_GPa": [166, 166, 191], "linear_compressibilities_along_x_y_z_per_TPa": [1.8, 1.8, 1.93], "longitudinal_sound_speed_km_per_s": 6.44, "transverse_sound_speed_km_per_s": 3.15, "mean_sound_speed_km_per_s": 3.54, "debye_temperature_K": 465, "minimum_lattice_thermal_conductivity_W_per_m_K": 1.4}, "measured": ["Measured on InGaZnO4 (amorphous): density 5.9 g/cm³ (film, X-ray reflectivity)."], "structure": {"cell": {"a": 3.311, "c": 25.763}, "sites": [["Zn", "3a", 0, 0, 0], ["In", "3a", 0, 0, 0.2157], ["Ga", "3a", 0, 0, 0.4316], ["O", "3a", 0, 0, 0.0978], ["O", "3a", 0, 0, 0.3553], ["O", "3a", 0, 0, 0.5074], ["O", "3a", 0, 0, 0.9235]], "relaxed_in": "r²SCAN", "starting_structure": "a calculated one from the Materials Project"}, "ground_state": {"method": "r²SCAN", "program": "dft", "energy_above_hull_meV_per_atom": 22, "magnetic_order": "none"}, "run_times": {"this_property": ["r²SCAN relaxation in a fixed cell for the elastic constants, 4 runs (7 atoms, 338 k-points): from 41 s (6 steps) to 66 s (7 steps) on 16 vCPUs (AMD EPYC), summing to 3.4 min.", "r²SCAN relaxation in a fixed cell for the elastic constants (7 atoms, 338 k-points, 3 steps): 33 s on 4 vCPUs (Intel Xeon).", "Together these used 57 vCPU-minutes."]}}